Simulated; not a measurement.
{"formula": "AlWO4", "space_group": "C2/m", "property": "Seebeck coefficient against doping and temperature", "of": {"carriers": "electrons"}, "method": {"name": "Boltzmann equation at a constant relaxation time, on r²SCAN+U's bands with spin–orbit coupling", "program": "The DFT code and BoltzTraP2 26.3.1", "known_error": "In our only tests with gaps over 1 eV in r²SCAN, on three oxides and TiCoSb, whose gaps reach 2.2 eV, it fell short of all 14 measured coefficients, typically by a third."}, "notes": ["BoltzTraP2 interpolated the bands from 181 k-points that symmetry leaves distinct, and misses further points near the edges by about 1 meV.", "Each mass is that of one parabolic band with as many electrons and the same conductivity or Seebeck coefficient.", "The values without an axis are for grains of all orientations side by side. In so low a symmetry the axes are the conductivity's principal ones, which are found anew at each doping and temperature.", "While one sign of carrier conducts, the coefficient depends on how the relaxation time changes with energy, and not on its length. The second set of values has scattering in proportion to the density of states, which in doped crystals missed measurements by more, nearly always falling short, and sometimes had the wrong sign.", "Doping only moves the Fermi level in the static crystal's bands, which is crude at 10²¹ per cm³. Phonon drag and polarons are left out, and whether the crystal can be so doped or so heated isn't calculated.", "The remaining notes are on the crystal's structure and ground state.", "In our tests on oxides, the gap in r²SCAN with a U missed measured ones by 0.5 eV on average, and was about as often too wide as too narrow."], "caution": "Some of these results are doubtful; see the notes after them.", "values": {"net_doping_per_cm3": [1e+18, 1e+19, 1e+20, 1e+21], "seebeck_coefficient_microvolt_per_K": {"300 K": [-734, -536, -338, -144], "600 K": [-793, -595, -396, -198], "900 K": [-822, -623, -425, -226]}, "seebeck_coefficient_with_scattering_by_density_of_states_microvolt_per_K": {"300 K": [-712, -514, -318, -136], "600 K": [-785, -586, -388, -194], "900 K": [-824, -626, -428, -231]}, "seebeck_coefficient_by_axis_microvolt_per_K": {"best conducting": {"300 K": [-730, -532, -334, -145], "600 K": [-795, -596, -398, -201], "900 K": [-822, -624, -425, -225]}, "second": {"300 K": [-736, -538, -340, -142], "600 K": [-792, -594, -395, -197], "900 K": [-822, -624, -426, -227]}, "third": {"300 K": [-743, -544, -346, -145], "600 K": [-791, -592, -394, -193], "900 K": [-820, -622, -423, -224]}}, "conductivity_over_relaxation_time_1e18_per_ohm_m_s": {"300 K": [0.0071, 0.071, 0.71, 7.0], "600 K": [0.0067, 0.067, 0.67, 6.6], "900 K": [0.0063, 0.063, 0.63, 6.1]}, "conductivity_over_relaxation_time_by_axis_1e18_per_ohm_m_s": {"best conducting": {"300 K": [0.011, 0.11, 1.1, 11], "600 K": [0.011, 0.11, 1.1, 10], "900 K": [0.0099, 0.099, 0.99, 9.7]}, "second": {"300 K": [0.0064, 0.064, 0.65, 6.4], "600 K": [0.0061, 0.061, 0.61, 5.9], "900 K": [0.0057, 0.057, 0.56, 5.5]}, "third": {"300 K": [0.0037, 0.037, 0.37, 3.8], "600 K": [0.0035, 0.035, 0.35, 3.4], "900 K": [0.0032, 0.032, 0.32, 3.1]}}, "fermi_level_above_the_conduction_band_bottom_eV": {"300 K": [-0.16, -0.1, -0.04, 0.04], "600 K": [-0.37, -0.25, -0.13, 0.01], "900 K": [-0.59, -0.41, -0.23, -0.04]}, "conductivity_mass_in_electron_masses": {"300 K": [3.9, 3.9, 4.0, 4.0], "600 K": [4.2, 4.2, 4.2, 4.3], "900 K": [4.5, 4.5, 4.5, 4.6]}, "seebeck_mass_in_electron_masses": {"300 K": [6.5, 6.5, 6.4, 5.8], "600 K": [5.1, 5.1, 5.1, 4.7], "900 K": [4.2, 4.2, 4.2, 4.0]}, "highest_power_factor_over_relaxation_time_1e10_W_per_m_K2_s": {"300 K": 15, "600 K": 26, "900 K": 31}, "doping_at_that_power_factor_per_cm3": {"300 K": 8e+20, "600 K": 1e+21, "900 K": 1e+21}, "seebeck_coefficient_at_that_power_factor_microvolt_per_K": {"300 K": -166, "600 K": -198, "900 K": -226}, "gap_of_these_bands_eV": 2.04}, "structure": {"cell": {"a": 9.114, "b": 5.726, "c": 4.562, "beta": 92.34}, "sites": [["Al", "4i", 0.2393, 0, 0.5108], ["W", "4g", 0, 0.2721, 0], ["O", "4i", 0.0973, 0, 0.8007], ["O", "4i", 0.385, 0, 0.2221], ["O", "8j", 0.1506, 0.2544, 0.3027]], "relaxed_in": "r²SCAN+U (U = 3 eV on W)", "starting_structure": "a measured one from the Crystallography Open Database"}, "ground_state": {"method": "r²SCAN+U", "program": "dft", "energy_above_hull_meV_per_atom": 0, "magnetic_order": "none"}, "notes_on_the_results": {"notes": ["The bands have a gap of 2.04 eV, against a gap of 2.09 eV without spin–orbit coupling.", "Within 0.3 eV of their bottom, the conduction bands have minima at the zone-boundary point k = (0, 0, 0.5) (one valley). Here k is in the reciprocal axes of the conventional cell. Valleys with a barrier of under 15 meV between them count as one.", "The highest power factor is sought among the dopings of 10¹⁷ to 10²¹ per cm³ that give the coefficient the carriers' own sign, and leave the Fermi level within 0.5 eV of the gap. At 600 and 900 K it is still rising at one of those limits.", "The remaining notes are on the crystal's structure and ground state.", "Two compounds that might be among its lowest competing phases, W₈O₂₁ (from the Materials Project, space group Pbam, with 116 atoms in its primitive cell) and W₂₅O₇₃ (from the Materials Project, space group P2/c, with 196 atoms in its primitive cell), went uncalculated, so the energy above the hull may be too low."]}, "run_times": {"this_property": ["r²SCAN+U+SOC single point with band energies, 2 runs (12 atoms, 80 k-points): 37 s (bands at 126 k-points) and 45 s (bands at 95 k-points) on 16 vCPUs.", "BoltzTraP2, band interpolation and Boltzmann transport (12 atoms, 4 bands, 181 irreducible k-points): 6 s on 4 vCPUs (AMD EPYC).", "BoltzTraP2, band interpolation and search for valleys (12 atoms, 4 bands, 181 irreducible k-points): 3 s on 4 vCPUs (AMD EPYC).", "Together these used 22 vCPU-minutes."]}}